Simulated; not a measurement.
{"material": "amorphous Ti₅₁Nb₃₂Ta₁₇ oxide", "family": "optical oxide films and glasses", "design": {"base": "Ti", "second": "Ta", "second_percent": 17, "third": "Nb", "third_percent": 32, "fourth": null, "fourth_percent": 0}, "nominal_atomic_percent": {"Nb": 9.86, "O": 69.18, "Ta": 5.24, "Ti": 15.72}, "method": "One cell of this glass, which learned potentials quenched from the melt and DFT then relaxed. One cell's values scatter about the glass's. Springs kept the hot anions from pairing. So fast a quench leaves more disorder than a real glass has, and the composition may really crystallise or unmix. VASP then calculated the cells in r²SCAN+rVV10 at one k-point, without spin. A cell counts as relaxed if no force is over 0.15 eV/Å. A learned potential proposes how the ions follow a strain or a field, and directions in which it slides are pinned. That can leave one cell's modulus a fifth too high. The moduli are Voigt's averages, an upper bound. Neighbours are counted within 1.32 times the cation's usual distance to its three nearest anions, and their means are over the cations. The mean bond length averages each kind of bond's median. The formation energy is from the elements' crystals and molecules, whose runs had their own cutoff and k-meshes, with no correction. The electrons' responses are plain r²SCAN's. The spectrum is of independent electrons on a finer mesh, with the empty bands raised by HSE06's shift. Tauc's line is fitted where α is 30,000 to 200,000 per cm, and no gap is given where it ends well below the cells' lowest transitions. The index is at 633 nm, from ε∞ in a finite field, with that spectrum's dispersion.", "check_against_measurements": {"summary": "Against measurements on dense films and bulk glasses of oxides and oxynitrides, this method's mean error, and its root-mean-square error in a change, were: density 1% low and 5% (45 cases); Young's modulus 18% low and 21% (29 cases); index 1% high and 3% (34 cases); dielectric constant κ 3% low and 37% (76 cases); Tauc gap 13% low and 23% (31 cases, and 1 with no value). Over amorphous materials of all sorts, they were 1% high and 2% for 50 bond lengths, and 1% high and 13% for 53 coordination numbers. No formation energy or thermal conductivity was compared.", "properties": {"density": {"bar": "met", "least_change_taken_as_resolved": "12%"}, "Young's modulus": {"bar": "missed, with an error in a change of 21% (23% among films), against a bar of 11% and 64% for predicting no change", "least_change_taken_as_resolved": "26%"}, "refractive index": {"bar": "missed, with an error in a change of 4.1% among films, against a bar of 3.5% and 19% for predicting no change", "least_change_taken_as_resolved": "7%"}, "dielectric constant κ": {"bar": "missed, with an error in a change of 37% (45% among films), against a bar of 15% and 90% for predicting no change", "least_change_taken_as_resolved": "57%"}, "Tauc gap": {"bar": "missed, with an error in a change of 23%, against a bar of 9% and 39% for predicting no change", "least_change_taken_as_resolved": "26%"}, "mean bond length": {"bar": "missed, with an error in a change of 2.7% among films, against a bar of 2% and 22% for predicting no change", "least_change_taken_as_resolved": "4%"}, "mean coordination number": {"bar": "missed, with an error in a change of 13% (15% among films), against a bar of 10% and 69% for predicting no change", "least_change_taken_as_resolved": "17%"}}}, "atoms_in_the_cell": {"Nb": 10, "O": 70, "Ta": 6, "Ti": 15}, "density_g_per_cm3": 5.127, "youngs_modulus_gpa": 112.294, "mean_coordination": 5.677, "mean_bond_length_angstrom": 1.954, "formation_energy_ev_per_atom": -3.1, "static_dielectric_constant": 26.938, "refractive_index": 2.34, "tauc_gap_ev": 3.91, "bulk_modulus_gpa": 92.398, "shear_modulus_gpa": 43.275, "electronic_dielectric_constant": 5.165, "hse06_gap_between_levels_at_gamma_ev": 4.06, "failures": [], "structure_from_the_learned_potential": {"cubic_cell_side_angstrom": 10.769, "positions_angstrom": {"Nb": [[6.798, 4.898, 8.606], [5.893, 1.834, 3.073], [1.803, 1.131, 9.956], [9.377, 0.818, 2.024], [2.258, 1.599, 2.369], [9.281, 6.983, 5.073], [8.38, 10.668, 5.088], [0.597, 9.834, 7.613], [10.297, 5.484, 8.276], [6.661, 8.291, 3.007]], "O": [[7.462, 1.501, 5.79], [9.751, 4.474, 2.738], [1.065, 2.866, 5.772], [10.189, 7.382, 0.79], [0.636, 6.549, 9.256], [10.73, 7.523, 4.008], [8.317, 5.912, 8.5], [0.867, 9.544, 5.783], [8.993, 1.483, 8.37], [9.823, 8.981, 8.152], [8.228, 5.32, 5.296], [9.806, 10.284, 3.722], [4.837, 9.316, 10.567], [9.718, 4.598, 10.252], [2.27, 2.726, 0.576], [3.229, 0.147, 8.973], [1.07, 9.138, 2.168], [5.524, 6.704, 2.336], [3.139, 6.289, 6.561], [7.413, 10.383, 7.154], [3.123, 0.541, 6.171], [5.972, 5.383, 10.238], [1.843, 3.396, 3.222], [3.113, 5.32, 9.451], [5.153, 0.619, 4.317], [5.47, 5.406, 7.472], [8.084, 7.24, 3.552], [7.267, 3.494, 7.112], [7.396, 8.874, 9.536], [8.841, 8.656, 5.766], [0.12, 1.77, 2.58], [7.362, 3.132, 9.421], [2.635, 2.654, 8.894], [6.682, 0.669, 9.581], [10.103, 3.559, 7.977], [0.115, 2.001, 10.263], [1.919, 8.565, 8.021], [7.006, 9.531, 4.391], [0.986, 1.022, 7.82], [1.346, 5.056, 7.45], [3.976, 4.613, 1.254], [3.104, 5.441, 4.111], [2.226, 8.301, 10.615], [9.867, 0.437, 6.221], [8.548, 1.975, 0.652], [2.798, 6.83, 2.058], [0.761, 10.218, 9.77], [9.815, 10.23, 0.95], [6.333, 3.289, 4.172], [4.761, 8.986, 3.285], [4.927, 2.765, 10.19], [6.11, 0.774, 1.312], [7.852, 1.04, 3.304], [6.783, 7.634, 7.126], [4.057, 2.076, 2.567], [10.107, 6.565, 6.776], [0.557, 5.097, 4.798], [4.523, 9.056, 6.188], [4.106, 7.618, 8.518], [2.245, 0.361, 0.913], [2.316, 0.223, 3.675], [7.883, 5.663, 1.28], [2.616, 8.48, 4.359], [0.977, 5.139, 1.244], [5.212, 6.844, 4.9], [9.455, 2.873, 5.091], [7.23, 9.11, 1.5], [6.358, 3.357, 1.613], [3.491, 3.361, 6.307], [5.242, 1.726, 7.614]], "Ta": [[3.776, 10.162, 4.854], [9.863, 5.562, 1.114], [2.247, 4.662, 5.762], [3.82, 7.247, 3.525], [5.006, 7.24, 6.742], [7.129, 1.519, 7.76]], "Ti": [[6.156, 5.228, 1.282], [2.373, 6.514, 8.381], [2.479, 5.0, 2.214], [9.376, 2.684, 9.753], [0.698, 9.177, 3.954], [7.747, 3.596, 5.328], [3.345, 9.076, 9.471], [6.459, 9.913, 10.713], [3.483, 1.84, 7.393], [6.469, 2.151, 0.117], [0.015, 3.599, 3.948], [0.542, 8.881, 0.51], [10.565, 2.088, 6.788], [3.447, 3.761, 10.363], [7.989, 8.805, 7.856]]}}, "structure_relaxed_by_dft": {"cubic_cell_side_angstrom": 10.766, "positions_angstrom": {"Nb": [[6.788, 4.872, 8.604], [5.92, 1.814, 3.06], [1.841, 1.237, 9.939], [9.408, 0.767, 1.963], [2.277, 1.59, 2.351], [9.322, 6.977, 5.068], [8.421, 10.645, 5.062], [0.544, 9.874, 7.588], [10.264, 5.484, 8.306], [6.664, 8.288, 2.999]], "O": [[7.482, 1.474, 5.771], [9.732, 4.451, 2.767], [1.074, 2.898, 5.818], [10.173, 7.345, 0.868], [0.569, 6.55, 9.311], [0.002, 7.545, 4.01], [8.289, 5.918, 8.566], [0.909, 9.574, 5.753], [8.995, 1.495, 8.333], [9.793, 9.059, 8.24], [8.293, 5.276, 5.269], [9.846, 10.29, 3.685], [4.689, 9.407, 10.542], [9.719, 4.53, 10.277], [2.26, 2.782, 0.562], [3.259, 0.294, 8.886], [1.142, 9.106, 2.122], [5.513, 6.709, 2.35], [3.148, 6.314, 6.602], [7.39, 10.353, 7.165], [3.109, 0.59, 6.137], [5.963, 5.346, 10.252], [1.816, 3.385, 3.224], [3.133, 5.389, 9.458], [5.175, 0.611, 4.298], [5.454, 5.445, 7.519], [8.085, 7.245, 3.585], [7.267, 3.491, 7.109], [7.258, 8.83, 9.498], [8.884, 8.672, 5.756], [0.134, 1.732, 2.511], [7.375, 3.1, 9.422], [2.59, 2.743, 8.878], [6.659, 0.649, 9.567], [10.141, 3.549, 8.01], [0.067, 1.821, 10.302], [1.849, 8.532, 7.93], [7.039, 9.532, 4.381], [0.951, 1.042, 7.862], [1.312, 5.135, 7.46], [3.993, 4.617, 1.267], [3.101, 5.428, 4.125], [2.213, 8.091, 10.563], [9.895, 0.38, 6.262], [8.505, 1.924, 0.621], [2.774, 6.806, 2.073], [1.075, 10.106, 9.723], [9.878, 10.183, 0.877], [6.379, 3.287, 4.14], [4.78, 8.982, 3.306], [4.909, 2.785, 10.139], [6.07, 0.767, 1.301], [7.879, 1.016, 3.259], [6.806, 7.609, 7.059], [4.055, 2.102, 2.592], [10.029, 6.588, 6.818], [0.543, 5.111, 4.816], [4.559, 9.109, 6.193], [4.045, 7.744, 8.508], [2.36, 0.399, 0.875], [2.302, 0.21, 3.663], [7.865, 5.635, 1.307], [2.646, 8.482, 4.358], [0.964, 5.118, 1.257], [5.184, 6.847, 4.938], [9.478, 2.81, 5.102], [7.192, 9.113, 1.47], [6.349, 3.336, 1.588], [3.491, 3.409, 6.362], [5.257, 1.745, 7.559]], "Ta": [[3.783, 10.163, 4.849], [9.837, 5.522, 1.145], [2.266, 4.692, 5.807], [3.839, 7.223, 3.529], [4.974, 7.281, 6.782], [7.127, 1.476, 7.74]], "Ti": [[6.127, 5.203, 1.292], [2.334, 6.59, 8.419], [2.471, 4.99, 2.22], [9.363, 2.645, 9.763], [0.761, 9.198, 3.952], [7.763, 3.575, 5.324], [3.14, 9.169, 9.471], [6.35, 9.889, 10.687], [3.492, 1.816, 7.416], [6.442, 2.136, 0.09], [0.03, 3.603, 3.978], [0.577, 8.788, 0.511], [10.543, 2.101, 6.788], [3.459, 3.829, 10.344], [7.966, 8.769, 7.86]]}}, "run_times": ["melt and quench on the learned potential PET-MAD-S 1.6 (with VASP's single points, to correct its pressure), 5 runs (97 to 104 atoms): 7,329 to 8,169 s each on 4 vCPUs (AMD EPYC).", "r²SCAN+rVV10 relaxation in VASP, 6 runs (97 to 104 atoms): 628 to 4,035 s each on 16 vCPUs (AMD EPYC, Intel Xeon).", "r²SCAN response to a field in VASP, 4 runs (97 to 104 atoms): 1,615 to 4,540 s each on 16 vCPUs (AMD EPYC, Intel Xeon).", "r²SCAN+rVV10 force constants in VASP, 4 runs (97 to 104 atoms): 649 to 1,058 s each on 16 vCPUs (AMD EPYC, Intel Xeon).", "r²SCAN+rVV10 elastic constants in VASP, 6 runs (97 to 104 atoms): 1,114 to 1,843 s each on 16 vCPUs (AMD EPYC, Intel Xeon).", "HSE06 levels in VASP, 4 runs (97 to 104 atoms): 209 to 495 s each on 16 vCPUs (AMD EPYC).", "r²SCAN optical spectrum in VASP, 4 runs (97 to 104 atoms): 534 to 1,322 s each on 16 vCPUs (AMD EPYC, Intel Xeon).", "melt and quench on the learned potential PET-MAD-S 1.6 (97 atoms): 7,587 s on 4 vCPUs (AMD EPYC).", "r²SCAN response to a field in VASP (again, by damped steps, as the Born charges had missed their sum rule) (97 atoms): 2,931 s on 16 vCPUs (Intel Xeon)."]}